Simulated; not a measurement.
{"material": "amorphous Si₇₇H₂₃ at 2.113 g/cm³", "nominal_atomic_percent": {"H": 23.0, "Si": 77.0}, "how_its_cells_were_made": "Learned potentials (NEPs) cooled 6 melts of about 122 atoms (starting temperature 2000 to 2300 K) at 4.8 to 300 K/ps, at the stated density. Of several coolings of each, the amorphous one of lowest energy was annealed by the learned potential PET-MAD. The amorphous ones were 5 from NEP89 and 1 from the NEP fitted to PBEsol. VASP, in r²SCAN+rVV10 without spin, then relaxed each glass's atoms at 0 K. Springs hindered gas molecules from forming while it was hot. The density is an input. So fast a quench leaves far more dangling bonds than a real film has, and the composition may really crystallise or unmix.", "cell": "Number 6 of 6. One cell's values scatter about the glass's.", "atoms_in_the_cell": {"H": 28, "Si": 94}, "structure": {"method": "A learned potential's quench, last relaxed in r²SCAN+rVV10 by our DFT code.", "cubic_cell_side_angstrom": 12.799, "positions_angstrom": {"H": [[5.5, 10.38, 8.19], [4.78, 10.43, 11.69], [5.41, 1.53, 11.62], [4.42, 4.76, 12.23], [1.88, 11.38, 7.45], [5.7, 6.54, 12.47], [8.48, 9.49, 0.83], [4.96, 1.18, 8.95], [6.34, 12.16, 12.14], [6.14, 8.8, 0.29], [1.34, 8.4, 9.82], [1.69, 1.52, 5.55], [7.36, 2.15, 12.23], [2.34, 6.7, 12.11], [2.04, 2.28, 11.22], [2.66, 0.98, 9.62], [8.3, 0.04, 10.99], [5.41, 4.08, 10.06], [3.6, 8.01, 12.44], [5.51, 10.83, 1.18], [1.81, 10.83, 9.95], [3.06, 4.44, 10.04], [7.89, 5.03, 10.89], [7.85, 3.89, 1.4], [4.68, 11.81, 9.94], [12.21, 0.8, 4.15], [3.21, 7.85, 10.08], [7.45, 0.23, 1.59]], "Si": [[4.37, 7.75, 9.14], [0.3, 11.77, 7.12], [7.59, 11.64, 11.54], [4.14, 10.36, 5.64], [2.03, 2.09, 2.95], [8.35, 9.05, 6.01], [9.06, 5.4, 7.49], [6.55, 8.13, 10.01], [11.08, 7.62, 10.31], [5.73, 6.17, 5.64], [12.57, 2.15, 3.54], [0.13, 8.21, 8.98], [7.67, 10.23, 9.68], [3.64, 3.37, 4.16], [2.8, 1.43, 6.54], [6.66, 7.82, 6.92], [10.32, 1.41, 0.61], [12.08, 7.81, 12.39], [6.06, 11.07, 4.47], [1.01, 12.59, 12.62], [11.24, 0.63, 9.97], [8.78, 2.46, 11.95], [0.91, 2.91, 11.97], [9.35, 2.01, 9.69], [7.54, 4.57, 5.88], [12.15, 1.29, 12.01], [10.52, 8.85, 6.71], [9.9, 12.25, 5.01], [1.28, 11.33, 3.41], [3.02, 8.86, 0.72], [3.39, 12.09, 6.98], [4.32, 5.94, 7.6], [0.79, 9.47, 0.08], [3.24, 12.79, 0.52], [7.24, 3.31, 2.65], [10.8, 5.19, 4.53], [8.98, 4.81, 11.92], [0.86, 7.98, 5.15], [10.65, 2.89, 2.4], [12.57, 3.77, 5.19], [9.41, 11.0, 3.02], [0.79, 10.91, 11.04], [1.97, 4.66, 5.12], [2.46, 9.47, 4.33], [11.81, 9.27, 4.82], [9.18, 10.42, 12.7], [11.54, 2.66, 6.95], [3.35, 7.88, 2.84], [8.16, 1.33, 7.79], [7.32, 7.36, 2.57], [0.01, 11.22, 1.44], [4.86, 1.94, 5.57], [7.24, 11.97, 8.05], [7.48, 9.62, 3.21], [11.27, 5.21, 2.22], [5.12, 4.42, 2.65], [5.01, 12.51, 8.66], [5.78, 4.5, 8.67], [6.48, 2.87, 7.1], [2.11, 5.36, 7.29], [8.48, 6.7, 0.56], [0.25, 4.78, 10.82], [11.92, 10.09, 8.15], [9.74, 9.54, 10.61], [10.32, 3.85, 8.64], [4.32, 10.75, 0.27], [1.93, 3.49, 1.15], [4.15, 3.87, 0.59], [10.81, 5.27, 10.44], [10.6, 7.3, 1.28], [6.66, 7.67, 12.27], [5.17, 0.32, 3.78], [7.89, 11.29, 5.94], [1.84, 4.15, 9.23], [10.89, 6.53, 6.49], [10.41, 8.84, 3.07], [9.0, 3.49, 4.31], [0.73, 5.37, 1.76], [12.69, 1.02, 8.17], [9.61, 1.69, 5.86], [10.5, 11.87, 1.17], [12.32, 11.53, 4.97], [8.86, 7.56, 4.29], [5.26, 6.64, 3.37], [11.4, 11.1, 10.14], [4.89, 9.21, 7.49], [1.97, 1.9, 8.67], [6.39, 1.23, 1.97], [1.67, 6.43, 3.59], [7.34, 6.37, 8.69], [4.85, 1.66, 0.2], [0.96, 6.26, 12.41], [0.37, 6.86, 7.15], [3.0, 0.01, 2.84]]}}, "density": {"method": "It's an input.", "g_per_cm3": 2.11}, "pressure": {"method": "The static pressure at that density, in r²SCAN+rVV10 by our DFT code.", "known_error": "It was within 1.5 GPa of VASP's in 19 films. It depends on the quench, and isn't a prediction of a deposited film's stress.", "gpa": 2.0}, "thermal_conductivity": {"method": "Calculated by the harmonic theory of Allen and Feldman, in r²SCAN+rVV10 without spin, by our plane-wave PAW DFT code. That relaxed the cell's atoms again at its volume, to 0.003 eV/Å, and found its force constants by perturbation theory, at 500 eV and the k-point (¼, ¼, ¼). They were interpolated to 4×4×4 wavevectors. The long-ranged forces of the Born charges are left out in this cell, where the filled and empty levels at that k-point, which may be a defect's, lie within 0.5 eV, and the levels there are smeared by 0.05 eV. A mode's diffusivity sums its couplings to the others by the heat flux, and we gave that sum's delta function a Gaussian's standard deviation of 1.1 meV, which is four spacings of the lower half of the modes. The modes have Bose–Einstein statistics, and the structure is frozen at every temperature. Anharmonicity, the long free paths of sound waves, any electrons' heat and a film's interfaces are left out.", "known_error": "It failed its check, and can read far too low. For 17 films of silicon nitride, silicon and carbon at room temperature, it gave a median 0.7 of the measured value, and 0.4 to 1.0 for eight in ten. It told them apart no better than one constant does. Hydrogenated silicon came out at a third of the measured value, and a bulk diamond-like carbon at under a tenth. Three carbon films read 0.8 to 1.5 at room temperature, and 0.4 to 0.9 at 100 K.", "cautions": ["Some of these results are doubtful; see the notes after them."], "at_300_k_w_per_m_k": 0.577, "along_x_y_and_z_at_300_k_w_per_m_k": [0.586, 0.636, 0.509], "by_temperature_w_per_m_k": {"100 K": 0.351, "150 K": 0.454, "200 K": 0.515, "250 K": 0.553, "300 K": 0.577, "400 K": 0.604, "500 K": 0.618, "600 K": 0.626}, "notes_on_the_results": {"cautions": ["In this cell, halving or doubling the Gaussian changes the value at 100 K by 12%."]}}, "run_times": ["r²SCAN+rVV10 relaxation, perturbation theory and Allen–Feldman sums in our DFT code (122 atoms): 2,036 s on 16 vCPUs (AMD EPYC)."]}